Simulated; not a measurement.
{"formula": "FeV4S8", "space_group": "P6_3/mmc", "property": "magnetic moments under pressure", "method": {"name": "r²SCAN, from cells of slightly less and more volume with the shape and atoms relaxed, at 0 K", "program": "dft", "known_error": "In our tests of r²SCAN on three strongly magnetic metals, the net moment's fall with pressure was within 12% of the measured one in two of them, but three times too small in YFe₂, and in 29 crystals whose d ln m/d ln V was 1 or more, another meta-GGA found no magnetic order in half, and typically differed by a factor of two in the rest."}, "notes": ["The remaining notes are on the crystal's structure and ground state.", "r²SCAN can give a metal moments that are too large, or that the real one lacks, and can choose the wrong order."], "caution": "Some of these results are doubtful; see the notes after them.", "values": {"log_moment_slope_with_log_volume": 2.59, "hydrostatic_bulk_modulus_GPa": 58.0}, "structure": {"cell": {"a": 6.414, "c": 12.116}, "sites": [["Fe", "2a", 0, 0, 0], ["V", "2b", 0, 0, 0.25], ["V", "6h", 0.4938, 0.9876, 0.25], ["S", "4f", "1/3", "2/3", 0.1267], ["S", "12k", 0.1665, 0.333, 0.6296]], "relaxed_in": "r²SCAN", "starting_structure": "a guess, made by putting other elements into another crystal's structure, and relaxing or resizing it with learned potentials"}, "ground_state": {"method": "r²SCAN", "program": "dft", "energy_above_hull_meV_per_atom": 54, "magnetic_order": "antiferromagnetic"}, "notes_on_the_results": {"notes": ["With 2% less and more volume (steps of 0.02 in ln V), and the shape and atoms relaxed, in the same magnetic order, the pressure changes by +1.21 and −1.11 GPa, which is a bulk modulus of 58.0 GPa. Each 1% of volume changes a by 0.23% and c by 0.54%.", "The integral of the spin density's size, which is 0.55 μB per atom, changes by −5.44% when squeezed and by +4.93% when stretched, so d ln m/d ln V is 2.59.", "Its elastic constants didn't settle whether the structure is mechanically stable, and these results are for it with its symmetry kept.", "The remaining notes are on the crystal's structure and ground state.", "Another structure of this formula, one built by analogy in space group P-1, lies 33 meV per atom below the crystal.", "In its magnetic order, a distortion shifts atoms by up to 0.06 Å, which is averaged out in the structure that is given.", "The ground state's bands, in r²SCAN, touch or overlap only slightly, and that functional can close a real gap."]}, "run_times": {"this_property": ["r²SCAN relaxation in a fixed cell, 6 runs (52 atoms, 108 k-points, spin-polarised): from 3.8 min (1 step) to 8.5 min (5 steps) on 16 vCPUs, summing to 33 min."]}}